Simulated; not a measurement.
{"formula": "CaZn7O8", "space_group": "P3m1", "property": "surface energy and band edges", "of": {"face": "(0 1 -1 1)", "terminations": ["half a plane of Zn, with 2 O at 0.79 Å beneath it as cut", "half a plane of Zn, with O at 0.49 Å beneath it as cut"]}, "method": {"name": "r²SCAN on a slab", "program": "dft"}, "notes": ["The cut leaves half of one plane on each side, and a face that ends in a whole plane can have very different values.", "The cut breaks 13.7 Zn–O (1.96 to 2.00 Å) and 2.0 Ca–O (2.17 Å) bonds per nm², besides 2.0 Ca–O (2.99 Å) contacts, for the two new faces together.", "The slab's two sides differ, so its energy and stress are their means, and any pair of numbers is in the order of the terminations.", "The slab is bare and stoichiometric. A learned potential (PET-OMat) chose its cut.", "The remaining notes are on the crystal's structure and ground state.", "The gap of an oxide of Zn, Cd, In or tetravalent Sn in r²SCAN is often half the real one."], "caution": "Some of these results are doubtful; see the notes after them.", "structure": {"cell": {"a": 6.603, "c": 5.249}, "sites": [["Ca", "1a", 0, 0, 0], ["Zn", "1b", "1/3", "2/3", 0.4979], ["Zn", "3d", 0.5001, 0.4999, 0.9969], ["Zn", "3d", 0.8285, 0.1715, 0.5015], ["O", "1a", 0, 0, 0.4311], ["O", "1b", "1/3", "2/3", 0.88], ["O", "3d", 0.4987, 0.5013, 0.3769], ["O", "3d", 0.8196, 0.1804, 0.8735]], "relaxed_in": "r²SCAN", "starting_structure": "a calculated one, made by putting other elements into a structure from the Materials Project or the Crystallography Open Database and relaxing it with the learned potential PET-OMat", "slab": {"atoms": 160, "thickness_A": 19.3, "surface_cell": {"a": 8.44, "b": 12.58, "gamma": 105.0}}}, "values": {"mean_surface_energy_J_per_m2": null, "ionisation_energy_eV": null, "electron_affinity_eV": null}, "ground_state": {"method": "r²SCAN", "program": "dft", "energy_above_hull_meV_per_atom": 39, "magnetic_order": "none"}, "notes_on_the_results": {"notes": ["As cut, the slab has an electric field inside, from a polar cut or from charge that passes between its sides, and it wasn't relaxed. Another termination of this face needn't have one. Such a field tilts a slab's levels, and makes its energy depend on its thickness. So its figures are unreliable, and none is given as a value."], "on_the_method": {"known_error": "None applies, since it gives no value."}}, "run_times": {"this_property": ["The learned potential PET-OMat, first guess at the structure, which DFT may not use (16 atoms): 11 s on 4 vCPUs (Intel Xeon).", "The learned potential PET-OMat, screening and relaxations of candidate slabs, 4 runs (at most 128 atoms): from 2.4 min (1 face) to 5.5 min (13 faces) on 16 vCPUs (AMD EPYC), summing to 15 min.", "r²SCAN single point, 22 runs: from 14 s (32 atoms, 42 k-points) to 25 min (160 atoms, 35 k-points, cell with vacuum) on 16 vCPUs (AMD EPYC), summing to 70 min.", "r²SCAN single point, 5 runs: from 16 s (16 atoms, 64 k-points) to 36 s (32 atoms, 16 k-points, cell with vacuum) on 4 vCPUs (AMD EPYC), summing to 2.0 min.", "r²SCAN relaxation in a fixed cell (32 atoms, 12 k-points, cell with vacuum, 5 steps): 62 s on 4 vCPUs (Intel Xeon 6975P-C).", "r²SCAN relaxation in a fixed cell, 5 runs (cell with vacuum): from 27 s (48 atoms, 12 k-points, 5 steps) to 70 s (96 atoms, 8 k-points, 5 steps) on 16 vCPUs (AMD EPYC), summing to 3.8 min.", "r²SCAN single point with band energies, 3 runs (bands at 22 k-points, cell with vacuum): from 47 s (48 atoms, 16 k-points) to 2.4 min (96 atoms, 8 k-points) on 16 vCPUs (AMD EPYC), summing to 5.6 min.", "r²SCAN single point with band energies, 2 runs (16 atoms, bands at 1 k-point): 10 s (60 k-points) and 10 s (48 k-points) on 4 vCPUs (AMD EPYC).", "HSE06 single point, 4 runs: from 18 s (16 atoms, 60 k-points) to 2.3 min (64 atoms, 6 k-points, cell with vacuum) on 16 vCPUs (AMD EPYC), summing to 5.5 min.", "Together these used 27 vCPU-hours.", "These runs were for 7 cuts of its faces together."]}}